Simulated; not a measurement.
{"formula": "AgCuGa2Se4", "space_group": "I-4", "property": "self-trapping of a carrier as a small polaron", "of": {"carrier": "hole"}, "method": {"name": "r²SCAN supercell at one k-point, searched from several distortions in PBEsol, with the carrier's self-interaction avoided by taking its energy from an orbital of the distorted, neutral cell and its forces from a run with a twentieth of it", "program": "VASP 6.6.1, with our DFT code for the permittivities", "known_error": "In 34 cases in oxides and halides, of which only three were free holes, it agreed with measurement on whether a carrier traps itself."}, "notes": ["A starting distortion around a single atom was calculated for Se and Cu, and for no other element.", "Only a few of the crystal's bonds and sites were distorted, so a trap elsewhere isn't ruled out.", "The remaining notes are on the crystal's structure and ground state.", "r²SCAN puts Cu's and Ag's filled d levels too high, so such a compound's gap is typically 0.6 to 1.1 eV too narrow, and can close."], "structure": {"cell": {"a": 5.785, "c": 11.144}, "sites": [["Ag", "2a", 0, 0, 0], ["Cu", "2c", 0, 0.5, 0.25], ["Ga", "2b", 0, 0, 0.5], ["Ga", "2d", 0, 0.5, 0.75], ["Se", "8g", 0.2352, 0.2361, 0.3682]], "relaxed_in": "r²SCAN", "starting_structure": "a calculated one from the Materials Project"}, "values": {"trapping_energy_eV": 0.0}, "ground_state": {"method": "r²SCAN", "program": "our DFT code", "energy_above_hull_meV_per_atom": 11, "magnetic_order": "none"}, "notes_on_the_results": {"notes": ["The supercell has 48 atoms, and its images lie 10.7 Å apart. In that cell, at one mean-value k-point, away from Γ, VASP relaxed four starting distortions with PBEsol, in which none bound the hole, and then the likeliest of them with r²SCAN. In r²SCAN, at that k-point, the undistorted cell's highest filled orbital is 48% on Cu, 38% on Se and 11% on Ag, counting only what lies within spheres about the atoms.", "No self-trapped hole was found. From the likeliest starting structure it spread too far to count as localised in both functionals, even when the forces that it exerts on the atoms were artificially increased. So the trapping energy is given as 0. A large polaron, wider than the cell, isn't ruled out."]}, "run_times": {"this_property": ["Our DFT code, r²SCAN single point (8 atoms, 4×4×4 k-mesh): 13 s on 4 vCPUs (Intel Xeon).", "Our DFT code, r²SCAN DFPT Γ-point phonons, permittivity and Born charges with their ground state (8 atoms, 200 k-points, further k-points of its own for the field's response): 2.5 min on 16 vCPUs (AMD EPYC)."]}}